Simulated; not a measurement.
{"formula": "Mg(NO3)2", "space_group": "Pca2_1", "property": "spin–orbit splittings at the band edges", "method": {"name": "r²SCAN with spin–orbit coupling", "program": "dft", "known_error": "In our tests on 11 semiconductors with no atom heavier than tellurium, r²SCAN's split-off energies were typically 5% under the measured ones (in Carrier and Wei, arXiv:cond-mat/0403409), while its gaps are usually too narrow, and its spin splittings have had only one test against measurement (Sakano et al., arXiv:1205.3005)."}, "notes": ["The bands, and so the gap, were made self-consistent with spin–orbit coupling, with no atom moved.", "Coordinates of k are in the reciprocal axes of the conventional cell.", "The remaining notes are on the crystal's structure and ground state.", "The gap in r²SCAN is typically 20 to 30% too narrow, by our tests."], "caution": "The crystal's structure or ground state is in some doubt; see the notes after the results.", "values": {"r²SCAN_gap_without_the_coupling_eV": 4.21, "r²SCAN_gap_with_the_coupling_eV": 4.21, "valence_top_at": "zone-boundary point k = (0.5, 0.5, 0)", "conduction_bottom_at": "Γ", "valence_spin_splitting_meV": 0, "conduction_spin_splitting_meV": 0, "conduction_spin_splitting_coefficient_α_eV_Å": "under 0.05"}, "structure": {"cell": {"a": 7.497, "b": 15.114, "c": 7.383}, "sites": [["Mg", "4a", 0.0121, 0.1201, 0], ["Mg", "4a", 0.0177, 0.6267, 0.0233], ["N", "4a", 0.147, 0.714, 0.686], ["N", "4a", 0.1592, 0.2026, 0.658], ["N", "4a", 0.1631, 0.9475, 0.8532], ["N", "4a", 0.1754, 0.4554, 0.8553], ["O", "4a", 0.0317, 0.9419, 0.7502], ["O", "4a", 0.0488, 0.2631, 0.682], ["O", "4a", 0.0476, 0.7243, 0.8204], ["O", "4a", 0.0538, 0.4537, 0.7405], ["O", "4a", 0.1485, 0.769, 0.5606], ["O", "4a", 0.1445, 0.1319, 0.7432], ["O", "4a", 0.1629, 0.0023, 0.9796], ["O", "4a", 0.1788, 0.5156, 0.9704], ["O", "4a", 0.2058, 0.3973, 0.3553], ["O", "4a", 0.2058, 0.8981, 0.3313], ["O", "4a", 0.2152, 0.2126, 0.0491], ["O", "4a", 0.2452, 0.6474, 0.6783]], "relaxed_in": "r²SCAN", "starting_structure": "a calculated one from the Materials Project"}, "ground_state": {"method": "r²SCAN", "program": "dft", "energy_above_hull_meV_per_atom": 7, "magnetic_order": "none"}, "notes_on_the_results": {"notes": ["Without the coupling, neither edge is a threefold level that lies clear of the other bands, so no split-off energy is given.", "Spins at the valence edge: the band's two branches lie within 1 meV of each other. At the zone-boundary point k = (0.5, 0.5, 0) the level is fourfold, or nearly, so no one linear coefficient describes it.", "Spins at the conduction edge: the band's two branches lie within 1 meV of each other. Near Γ they have no splitting that is linear in k, or one with a coefficient under 0.05 eV Å.", "The remaining notes are on the crystal's structure and ground state.", "The crystal lies 7 meV per atom above another structure of this formula, one from the Materials Project in space group Pa-3."]}, "run_times": {"this_property": ["r²SCAN+SOC single point with band energies (72 atoms, 18 k-points, with a search for the band edges over many further k-points): 5.5 min on 16 vCPUs (AMD EPYC)."]}}